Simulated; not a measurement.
{"formula": "AgGaP2Se6", "space_group": "P-31c", "property": "point defect", "of": {"defect": "P vacancy"}, "method": {"name": "HSE06 supercell at one k-point, with the atoms held where r²SCAN+rVV10 left them after a search in PBEsol, and corrected for its size", "program": "VASP 6.6.1, with our DFT code for the band gap and the permittivities, and pydefect 0.10.1 for the correction"}, "notes": ["Charges from +3 to −1 were calculated, in a supercell of 60 atoms whose images lie 11.0 Å apart. There, at one mean-value k-point, away from Γ, VASP relaxed 20 defect structures with PBEsol, and then, with r²SCAN+rVV10, the best at each charge that the defect held. A relaxation stops, often at its first step in the second functional, once it is predicted to gain under 4 meV more in the first or 8 meV in the second, and that gain is counted. One that runs out of steps may have up to 50 meV left. The size correction (after Kumagai and Oba) uses a static permittivity of 6.4 to 18.6 by axis.", "The remaining notes are on the crystal's structure and ground state.", "A real form can lie above another if it is made at high pressure or temperature. DFT can also misrank two forms, as r²SCAN puts rutile above anatase, and hcp Co above bcc.", "r²SCAN+rVV10 puts Cu's and Ag's filled d levels too high, so such a compound's gap is typically 0.6 to 1.1 eV too narrow, and can close."], "caution": "Some of these results are doubtful; see the notes after them.", "values": {"host_band_gap_eV": 1.36, "stable_charges": null, "transition_levels": [{"charges": "+1/0", "above_valence_band_eV": null, "below_conduction_band_eV": null}, {"charges": "0/-1", "above_valence_band_eV": null, "below_conduction_band_eV": null}]}, "structure": {"cell": {"a": 6.372, "c": 13.404}, "sites": [["Ag", "2c", "1/3", "2/3", 0.25], ["Ga", "2a", 0, 0, 0.25], ["P", "4f", "1/3", "2/3", 0.6665], ["Se", "12i", 0.0171, 0.32, 0.6222]], "relaxed_in": "r²SCAN+rVV10", "starting_structure": "a measured one from the Crystallography Open Database"}, "ground_state": {"method": "r²SCAN+rVV10", "program": "our DFT code", "energy_above_hull_meV_per_atom": 6, "magnetic_order": "none"}, "notes_on_the_results": {"notes": ["VASP then ran HSE06 on four of the defect's structures and on the perfect cell, with the atoms held. Those are the states that were stable in r²SCAN or might become so, and the hybrid hasn't tested any other charge. The valence-band top is the perfect cell's highest level, moved by r²SCAN's step from its k-point to the true top, and the gap of 1.4 eV is HSE06's by our DFT code.", "As the Fermi level rises through the gap, the defect's charge seems to go from +1 to 0, then −1. (+1/0) isn't settled: at a charge of 0, not every starting structure settled in the search for a distortion that traps its electron. Whatever that state's energy, the charges +1 and −1 cross 1.16 eV above the valence-band top and 0.20 eV below the conduction-band bottom, so the donor level is at least that deep. (0/−1) isn't settled: at a charge of 0, not every starting structure settled in the search for a distortion that traps its electron. The charge of −1 may not be stable at all, since the state at a charge of 0 may lie lower.", "Counting from the valence-band top, the study from r²SCAN+rVV10's energies, in the same gap, has (+1/0) at 0.95 eV; (0/−1) unsettled at 1.22 eV. That study's energy at a charge of 0 isn't plain r²SCAN's, whose self-interaction tends to spread a carrier. The trapped electron's energy is taken from its orbital, as calculated in the same structure without that carrier. Not all of that study's levels are settled.", "At a charge of +1, one Se atom nearby moves 2.0 Å, into the empty site, and then has 1 P at 2.37 Å and 2 Se at 2.40 to 2.42 Å. At a charge of −1, one Se atom nearby moves 2.2 Å, into the empty site, and then has 1 P at 2.22 Å and 2 Se at 2.65 to 2.69 Å.", "With self-interaction taken out, the study in r²SCAN traps an electron 0.41 eV from the conduction-band bottom, at a charge of 0. Methods can differ by half an eV or more on such a carrier, even on one structure.", "These further numbers aren't settled. A state at a charge of 0 isn't counted, since a carrier is bound less than in r²SCAN with its self-interaction taken out. If it is counted, then by HSE06's own states, at +1, 0 and −1, (+1/0) lies 0.26 eV below the conduction-band bottom, and (0/−1) lies 0.14 eV below the conduction-band bottom.", "At a charge of +1 and −1 it has in effect become Se on P's site beside a vacancy of Se. No barrier to that change was calculated, so a plain vacancy may persist, with other levels. Only the nearest neighbours are listed, so longer bonds may be left out.", "The remaining notes are on the crystal's structure and ground state.", "The crystal lies 6 meV per atom above another structure of this formula, a measured one (COD 1509346) in space group Pbca."], "on_the_method": {"known_error": "This sort of defect wasn't checked systematically, but donors' levels deeper than 0.1 eV were 0.3 eV from measured ones on average, and anion vacancies' 0.5 eV."}}, "run_times": {"this_property": ["Our DFT code, r²SCAN single point, 2 runs (20 atoms): 14 s (32 k-points) and 25 s (108 k-points) on 4 vCPUs (AMD EPYC).", "Our DFT code, r²SCAN single point with band energies, 3 runs (20 atoms, 75 k-points): from 13 s (bands at 33 k-points) to 18 s (bands at 54 k-points) on 16 vCPUs (AMD EPYC), summing to 44 s.", "Our DFT code, HSE06 single point with band energies (20 atoms, 48 k-points, bands at 2 k-points): 2.4 min on 32 vCPUs (AMD EPYC).", "Our DFT code, r²SCAN single point with band energies (20 atoms, 48 k-points, bands at 4 k-points): 22 s on 4 vCPUs (AMD EPYC).", "Our DFT code, r²SCAN DFPT Γ-point phonons, permittivity and Born charges with their ground state (20 atoms, 75 k-points, 147-point k-mesh for the density and further k-points of its own for the field's response): 2.8 min on 16 vCPUs (AMD EPYC).", "pydefect, finite-size charge corrections, 36 runs: 2 to 6 s each on 4 vCPUs, summing to 98 s.", "Its runs, timed or not, include those on the perfect crystal, and the semilocal search for the defect's structures."]}}